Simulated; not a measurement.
{"formula": "Y3GaS6", "space_group": "Cmc2_1", "property": "dielectric response", "method": {"name": "r²SCAN perturbation theory, at 0 K", "program": "dft", "known_error": "In our tests against measurements, in r²SCAN, electronic permittivities of main-group and closed-shell compounds were typically 4% too high (65 crystals), and static ones under 20 were 4% off (85, mostly measured at room temperature)."}, "notes": ["The indices and the reflectance, at normal incidence, hold well below the gap and above the vibrations, and the polarisability is by Clausius and Mossotti's relation. A single permittivity is a mean over directions, and the single index and the reflectance follow from the mean electronic permittivity. The principal indices are listed lowest first, and the birefringence is their spread.", "Tensors have x along a and y in the plane of a and b, and a Born tensor is that of the atom at its site's listed position, with a row for each direction of the field. An element's sites are numbered in the structure's order.", "The listed frequencies are harmonic, at Γ and transverse, with each degenerate set given once. Stability away from Γ wasn't calculated.", "The static permittivity is for a cell that keeps its shape, so it leaves out any part from a piezoelectric strain.", "The remaining notes are on the crystal's structure and ground state.", "The gap in r²SCAN is typically 20 to 30% too narrow, by our tests."], "caution": "Some of these results are doubtful; see the notes after them.", "structure": {"cell": {"a": 10.694, "b": 13.287, "c": 6.451}, "sites": [["Y", "4a", 0, 0.0984, 0], ["Y", "8b", 0.185, 0.4002, 0.0875], ["Ga", "4a", 0, 0.2996, 0.6251], ["S", "4a", 0, 0.2832, 0.2758], ["S", "4a", 0, 0.459, 0.7691], ["S", "8b", 0.1626, 0.03, 0.2928], ["S", "8b", 0.1647, 0.2331, 0.8025]], "relaxed_in": "r²SCAN", "starting_structure": "a calculated one from the Materials Project"}, "values": {"static_permittivity": 12.8, "electronic_permittivity": 5.94, "ionic_permittivity": 6.82, "refractive_index": 2.44, "principal_refractive_indices": [2.404, 2.44, 2.465], "birefringence": 0.061, "reflectance_below_the_gap": 0.175, "electronic_polarisability_Å3_per_formula_unit": 34.0, "static_permittivity_tensor": [[13.3, 0, 0], [0, 12.3, 0], [0, 0, 12.7]], "electronic_permittivity_tensor": [[5.96, 0, 0], [0, 5.78, 0], [0, 0, 6.08]], "born_charges_e": [{"site": "Y1", "mean": 3.63, "tensor": [[3.7, 0, 0], [0, 3.6, -0.32], [0, -0.12, 3.6]]}, {"site": "Y2", "mean": 3.82, "tensor": [[4.1, 0.34, 0.25], [0.11, 3.67, -0.03], [0.01, -0.08, 3.7]]}, {"site": "Ga", "mean": 2.61, "tensor": [[2.28, 0, 0], [0, 2.36, -0.2], [0, 0.01, 3.17]]}, {"site": "S1", "mean": -2.3, "tensor": [[-1.97, 0, 0], [0, -2.05, 0.03], [0, 0.18, -2.86]]}, {"site": "S2", "mean": -2.3, "tensor": [[-2.32, 0, 0], [0, -2.45, 0.3], [0, 0.33, -2.12]]}, {"site": "S3", "mean": -2.45, "tensor": [[-2.72, -0.08, -0.46], [0.01, -2.0, -0.12], [-0.21, -0.1, -2.63]]}, {"site": "S4", "mean": -2.2, "tensor": [[-2.22, 0.36, 0.07], [0.46, -2.4, -0.23], [0.26, -0.19, -1.97]]}], "infrared_active_frequencies_cm-1": [86, 89, 93, 97, 100, 110, 114, 117, 119, 125, 135, 143, 166, 170, 177, 178, 181, 204, 206, 209, 216, 220, 225, 227, 229, 229, 234, 236, 244, 249, 255, 257, 258, 282, 291, 323, 323, 330, 331, 337, 343, 345, 367, 374], "permittivity_that_each_adds": [0.03, 0.03, 0.02, 0.02, 0.01, 0.06, 0.09, 0.02, 0.29, 0.26, 0.2, 0.03, 0.02, 0.05, 0.26, 0.03, 0.21, 0.25, 0.05, 0.21, 0.0, 0.89, 0.71, 0.07, 0.3, 0.03, 0.28, 0.86, 0.15, 0.22, 0.19, 0.31, 0.0, 0.02, 0.07, 0.11, 0.04, 0.04, 0.0, 0.14, 0.18, 0.01, 0.04, 0.01], "other_optical_frequencies_cm-1": [83, 96, 104, 124, 136, 177, 202, 222, 230, 233, 252, 331, 348], "highest_polar_longitudinal_frequency_cm-1": 386}, "ground_state": {"method": "r²SCAN", "program": "dft", "energy_above_hull_meV_per_atom": 0, "magnetic_order": "none"}, "notes_on_the_results": {"notes": ["The k-mesh may be coarse for the vibrations. It wasn't refined further, since a small error in their forces would change the static permittivity by under 4%.", "Of the 6.82 that the ions add to the mean permittivity, 0.89 comes from the vibration at 220 cm⁻¹ (kinetic energy 80% S and 20% Y), 0.86 from that at 236 cm⁻¹ (78% S and 19% Y) and 0.71 from that at 225 cm⁻¹ (86% S and 12% Y). The lowest vibration that adds 0.1 or more is at 119 cm⁻¹ (37% Y, 35% Ga and 28% S), and adds 0.29. The polar vibrations' mean frequency, weighted by what each adds and taken over inverse squares, is 196 cm⁻¹. That leaves out those under 97 cm⁻¹, which together add only 0.08.", "The lowest optical vibration's kinetic energy is 46% Y, 31% Ga and 24% S, and the highest one's 81% S and 18% Ga."]}, "run_times": {"this_property": ["r²SCAN DFPT Γ-point phonons, permittivity and Born charges with their ground state (20 atoms, 48 k-points, further k-points of its own for the field's response): 91 s on 16 vCPUs (AMD EPYC)."]}}